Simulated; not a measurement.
{"material": "ZnO with Si on 4.17% of the cation sites and compensating vacancies on 4.17% of the cation sites, stress-free", "wanted": "its permittivity, stiffness and piezoelectric constants", "series": ["ZnO with n Si on cation sites and n cation vacancies, in a cell of 48 formula units, stress-free: the number n changes", "ZnO with 2 X on cation sites and 2 cation vacancies, in a cell of 48 formula units, stress-free: the element X changes"], "method": "Plane-wave PAW DFT in our DFT code, at 0 K, in a neutral periodic cell of 48 formula units, Zn44Si2O48, with a smooth cutoff centred at 570 eV (510 in HSE06). Structures were searched with the learned potential PET-MAD, and relaxed on the forces of r²SCAN+rVV10. The cations are in one fixed quasi-random arrangement. Vacancies and guest anions are on the lowest sites that a search of the stress-free phase found. The cell's a and c are relaxed, and it keeps its hexagonal shape. Values in r²SCAN, PBEsol, LDA and HSE06 are each relaxed again in that functional, on its own lattice. Gaps are between the last filled and the first empty level on four k-points that include Γ, after a search for lower electronic states. Optical permittivities and Born charges are by perturbation theory, on k-points that our DFT code refines. The ions' harmonic response, the stiffness and the Berry phases are by finite differences on a shifted 2×2×2 k-mesh, and in HSE06 on those four points.", "definitions": "Permittivities are relative and at fixed strain, stiffnesses are at fixed field, and piezoelectric constants are the proper ones. All are those of one domain, with no part from moving walls, hopping defects or a change of phase. Axis 3 is c, from a cation to the anion that it bonds along c, and the tensors are averaged about it. d33f = e33/C33 and e31f = e31 − e33·C13/C33 are a clamped film's, kt² = e33²/(e33² + ε₀·ε33·C33), and the sound speed is the longitudinal one at open circuit. The effective polar frequency is that at which one vibration with all the Born charges' strength would give the ions' part of the permittivity. The shifts are means along axis 3, for a field or a strain along it, and linearity is tested only there. Coordinations are Hoppe's effective ones.", "known_errors": ["Mean errors of r²SCAN+rVV10 against measurements at room temperature, with marks that were set beforehand: undoped wurtzites' stiffness, 5% on 15 values (mark 10%); undoped wurtzites' piezoelectric constants, 17% on 6 values (mark 20%); undoped wurtzites' static permittivity, 8% on 5 values (mark 15%); d33 in wurtzite alloys other than AlScN, 57% on 4 values (mark 30%), which misses; their gain in d33, 37% on 6 changes with doping (mark 50%); wurtzites' optical permittivity, 12% on 11 values (mark 10%) and 37% on 5 changes with doping (mark 50%), which misses.", "For ZnO and its alloys alone, the sizes were off by these amounts: static permittivity +12 to +18% (2 values); constants e +9 to +43% (3 values); constants d +71 to +122% (2 values); stiffness −19 to +14% (5 values); optical permittivity +13 to +20% (7 values).", "Most alloys' measured values are films' or resonators', and laboratories differ by up to about half, so that error may not all be the method's. Strained films, GaN's piezoelectric constants and hosts other than AlN, GaN and ZnO weren't checked against measurements.", "Against denser k-meshes, in three alloys, the semilocal permittivities, stiffnesses and e33 moved by 0.2% at most, and the shears' e by under 2%.", "In 8 polar cells VASP, along our DFT code's patterns of shifts, differed on average by 12.6% in the ions' part of ε33, 1.2% in e33 and 0.3% in C33.", "In 12 nitride alloys, the standard deviation between two or three quasi-random arrangements was 0 to 8% in e33, 1 to 12% in d33f and 0 to 5% in ε33."], "phases": {"wurtzite": {"static_permittivity_33": {"r²SCAN+rVV10": 9.86, "r²SCAN": 10.02, "PBEsol": 11.08, "LDA": 10.35, "HSE06": 9.61}, "static_permittivity_11": {"r²SCAN+rVV10": 8.79, "r²SCAN": 8.89, "PBEsol": 9.91, "LDA": 9.31, "HSE06": 8.32}, "optical_permittivity_33": {"r²SCAN+rVV10": 4.21, "r²SCAN": 4.17, "PBEsol": 4.93, "LDA": 4.78, "HSE06": 3.63}, "optical_permittivity_11": {"r²SCAN+rVV10": 4.15, "r²SCAN": 4.1, "PBEsol": 4.85, "LDA": 4.7, "HSE06": 3.58}, "e33_C_per_m2": {"r²SCAN+rVV10": 1.26, "r²SCAN": 1.18, "PBEsol": 1.16, "LDA": 1.23, "HSE06": 1.06}, "e31_C_per_m2": {"r²SCAN+rVV10": -0.65, "r²SCAN": -0.61, "PBEsol": -0.61, "LDA": -0.66, "HSE06": -0.54}, "e15_C_per_m2": {"r²SCAN+rVV10": -0.5, "r²SCAN": -0.47, "PBEsol": -0.46, "LDA": -0.5, "HSE06": -0.4}, "d33_pm_per_V": {"r²SCAN+rVV10": 12.8, "r²SCAN": 11.6, "PBEsol": 11.7, "LDA": 11.7, "HSE06": 9.8}, "d31_pm_per_V": {"r²SCAN+rVV10": -6.4, "r²SCAN": -5.8, "PBEsol": -6.0, "LDA": -6.1, "HSE06": -4.8}, "d15_pm_per_V": {"r²SCAN+rVV10": -14.6, "r²SCAN": -13.0, "PBEsol": -13.5, "LDA": -14.0, "HSE06": -10.0}, "d33f_pm_per_V": {"r²SCAN+rVV10": 6.37, "r²SCAN": 5.99, "PBEsol": 6.04, "LDA": 5.87, "HSE06": 5.44}, "e31f_C_per_m2": {"r²SCAN+rVV10": -1.27, "r²SCAN": -1.18, "PBEsol": -1.16, "LDA": -1.26, "HSE06": -1.02}, "thickness_coupling_kt2_percent": {"r²SCAN+rVV10": 8.4, "r²SCAN": 7.4, "PBEsol": 6.7, "LDA": 7.3, "HSE06": 6.4}, "C33_GPa": {"r²SCAN+rVV10": 197, "r²SCAN": 197, "PBEsol": 192, "LDA": 210, "HSE06": 195}, "C11_GPa": {"r²SCAN+rVV10": 185, "r²SCAN": 184, "PBEsol": 177, "LDA": 192, "HSE06": 187}, "C12_GPa": {"r²SCAN+rVV10": 111, "r²SCAN": 107, "PBEsol": 103, "LDA": 115, "HSE06": 101}, "C13_GPa": {"r²SCAN+rVV10": 98, "r²SCAN": 94, "PBEsol": 91, "LDA": 102, "HSE06": 87}, "C44_GPa": {"r²SCAN+rVV10": 34, "r²SCAN": 36, "PBEsol": 34, "LDA": 36, "HSE06": 40}, "sound_speed_along_c_km_per_s": {"r²SCAN+rVV10": 6.24, "r²SCAN": 6.23, "PBEsol": 6.11, "LDA": 6.3, "HSE06": 6.21}, "gap_eV": {"r²SCAN+rVV10": 1.16, "r²SCAN": 1.19, "PBEsol": 0.67, "LDA": 0.76, "HSE06": 2.39}, "lattice_constants_A": {"r²SCAN+rVV10": [3.214, 5.177], "r²SCAN": [3.225, 5.195], "PBEsol": [3.22, 5.196], "LDA": [3.178, 5.135], "HSE06": [3.241, 5.208]}, "what_explains_them_in_r²SCAN+rVV10": {"c_over_a": 1.611, "mean_u": 0.3804, "least_and_most_buckling_of_a_column_A": [0.41, 0.81], "volume_per_cation_site_A3": 23.16, "density_g_per_cm3": 5.528, "by_element": {"Zn": {"coordination": 3.9, "bond_A": 1.962, "bader_charge_e": 1.29, "born_charge_11_33_e": [2.07, 2.12], "shift_against_O_pm_per_MV_per_cm": 0.38, "shift_against_O_pm_per_percent_of_strain": 1.34}, "Si": {"coordination": 3.9, "bond_A": 1.648, "bader_charge_e": 3.3, "born_charge_11_33_e": [3.16, 3.25], "shift_against_O_pm_per_MV_per_cm": 0.09, "shift_against_O_pm_per_percent_of_strain": 0.63}, "O": {"coordination": 3.6, "bond_A": 1.926, "bader_charge_e": -1.32, "born_charge_11_33_e": [-2.03, -2.08]}}, "largest_shear_stress_that_the_held_shape_leaves_GPa": 0.6, "vacancies'_and_guest_anions'_sites": [{"what": "cation vacancy", "bonded_sites": ["O", "O", "O", "O"], "nearest_dopant_A": 3.2, "nearest_vacancy_A": 3.2}, {"what": "cation vacancy", "bonded_sites": ["O", "O", "O", "O"], "nearest_dopant_A": 3.2, "nearest_vacancy_A": 3.2}], "effective_polar_frequency_11_33_per_cm": [392, 365], "ions'_part_of_the_permittivity_33": {"linear": 5.64, "between fields of ±1 MV/cm": 5.64}, "with_the_ions_clamped": {"e33_C_per_m2": -0.64, "C33_GPa": 315}, "ions'_part_of_e33_C_per_m2": {"linear": 1.9, "between strains of ±0.5%": 1.9}}}}, "changes": {"from": "ZnO, stress-free", "the wurtzite phase's static permittivity along c": {"r²SCAN+rVV10": 0.34, "r²SCAN": 0.37, "PBEsol": 0.22, "LDA": 0.24, "HSE06": 0.57, "methods_agree_on_the_sign": "yes"}, "the wurtzite phase's e33, in C/m²": {"r²SCAN+rVV10": -0.07, "r²SCAN": -0.08, "PBEsol": -0.09, "LDA": -0.09, "HSE06": -0.1, "methods_agree_on_the_sign": "yes"}, "the wurtzite phase's d33 with its plane clamped, in pm/V": {"r²SCAN+rVV10": 0.42, "r²SCAN": 0.28, "PBEsol": 0.29, "LDA": 0.36, "HSE06": 0.14, "methods_agree_on_the_sign": "yes"}, "the wurtzite phase's thickness coupling kt², in %": {"r²SCAN+rVV10": -0.2, "r²SCAN": -0.4, "PBEsol": -0.2, "LDA": -0.2, "HSE06": -0.7, "methods_agree_on_the_sign": "yes"}, "the wurtzite phase's C33, in GPa": {"r²SCAN+rVV10": -26, "r²SCAN": -24, "PBEsol": -25, "LDA": -29, "HSE06": -24, "methods_agree_on_the_sign": "yes"}}, "r²SCAN+rVV10_structure_of_the_wurtzite_phase": {"cell_A": [[9.642, 0.0, 0.0], [0.0, 11.134, 0.0], [0.0, 0.0, 10.354]], "fractional_positions": {"Zn": "0.0001 0.9972 0.0053; 0.1680 0.2481 0.0055; 0.9987 0.1630 0.2471; 0.1723 0.4194 0.2524; 0.9927 0.0001 0.5005; 0.1578 0.2502 0.5023; 0.9961 0.1654 0.7550; 0.1650 0.4164 0.7521; 0.0021 0.4998 0.0011; 0.1701 0.7525 0.0011; 0.0085 0.6672 0.2542; 0.1767 0.9184 0.2508; 0.0036 0.5047 0.5005; 0.1778 0.7500 0.5034; 0.9983 0.6683 0.7510; 0.1614 0.9171 0.7514; 0.3388 0.9979 0.0054; 0.4999 0.2485 0.0015; 0.3377 0.1627 0.2484; 0.4983 0.4203 0.2502; 0.5010 0.2477 0.4998; 0.3305 0.1712 0.7519; 0.5000 0.4172 0.7506; 0.3337 0.5020 0.0000; 0.5043 0.7536 0.9958; 0.3475 0.6747 0.2556; 0.3351 0.5049 0.5025; 0.3350 0.6677 0.7483; 0.5004 0.9123 0.7354; 0.6613 0.9984 0.0012; 0.8312 0.2483 0.0011; 0.6651 0.1611 0.2486; 0.8416 0.4157 0.2545; 0.6549 0.9940 0.4902; 0.8307 0.2501 0.5002; 0.6652 0.1653 0.7484; 0.8330 0.4176 0.7494; 0.6681 0.5008 0.9952; 0.8329 0.7496 0.9945; 0.8238 0.9158 0.2489; 0.6634 0.5014 0.4974; 0.8265 0.7479 0.4984; 0.6599 0.6681 0.7442; 0.8279 0.9159 0.7489", "Si": "0.3319 0.0036 0.5038; 0.6716 0.6611 0.2461", "O": "0.9996 0.9917 0.1965; 0.1679 0.2508 0.1963; 0.9964 0.1644 0.4381; 0.1675 0.4138 0.4425; 0.9964 0.9999 0.6890; 0.1619 0.2491 0.6913; 0.0002 0.1649 0.9449; 0.1676 0.4147 0.9423; 0.0032 0.5026 0.1915; 0.1712 0.7520 0.1921; 0.0018 0.6740 0.4419; 0.1878 0.9336 0.4531; 0.9998 0.5016 0.6909; 0.1646 0.7521 0.6917; 0.0019 0.6677 0.9428; 0.1679 0.9189 0.9378; 0.3273 0.0053 0.1870; 0.5008 0.2547 0.1929; 0.3253 0.1473 0.4528; 0.4986 0.4133 0.4391; 0.3226 0.0065 0.6664; 0.4973 0.2498 0.6884; 0.3335 0.1662 0.9383; 0.5020 0.4165 0.9420; 0.3361 0.5039 0.1890; 0.5320 0.7203 0.1867; 0.3239 0.6612 0.4349; 0.4708 0.9412 0.4616; 0.3318 0.4980 0.6929; 0.4969 0.7484 0.6966; 0.3352 0.6684 0.9429; 0.4983 0.9175 0.9291; 0.6751 0.0036 0.1833; 0.8330 0.2533 0.1910; 0.6656 0.1663 0.4391; 0.8354 0.4184 0.4426; 0.6658 0.0013 0.6843; 0.8326 0.2505 0.6905; 0.6655 0.1672 0.9375; 0.8346 0.4165 0.9411; 0.6752 0.5174 0.1947; 0.8133 0.7333 0.1933; 0.6836 0.6554 0.4027; 0.8294 0.9143 0.4388; 0.6663 0.4995 0.6856; 0.8310 0.7486 0.6864; 0.6697 0.6651 0.9364; 0.8338 0.9154 0.9393"}}, "run_times": ["one phase's search with PET-MAD, and its r²SCAN+rVV10 relaxations in our DFT code, 2 runs (94 atoms): 561 to 1,967 s each on 8 vCPUs (Intel Xeon).", "r²SCAN+rVV10 relaxations and responses to fields and strains, for 1 phase, in our DFT code (94 atoms): 7,175 s on 16 vCPUs (Intel Xeon).", "the phases relaxed again in r²SCAN, in our DFT code, with steps from PET-MAD (94 atoms): 56 s on 8 vCPUs (AMD EPYC).", "r²SCAN relaxations and responses to fields and strains, for 1 phase, in our DFT code (94 atoms): 3,500 s on 16 vCPUs (AMD EPYC).", "the phases relaxed again in PBEsol, in our DFT code, with steps from PET-MAD (94 atoms): 39 s on 8 vCPUs (Intel Xeon).", "PBEsol relaxations and responses to fields and strains, for 1 phase, in our DFT code (94 atoms): 3,805 s on 16 vCPUs (AMD EPYC).", "the phases relaxed again in LDA, in our DFT code, with steps from PET-MAD (94 atoms): 40 s on 8 vCPUs (AMD EPYC).", "LDA relaxations and responses to fields and strains, for 1 phase, in our DFT code (94 atoms): 4,666 s on 16 vCPUs (AMD EPYC).", "HSE06 relaxations and responses to fields and strains, for 1 phase, in our DFT code (94 atoms): 9,973 s on 16 vCPUs (AMD EPYC)."]}